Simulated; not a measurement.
{"formula": "Sc6MoAs2", "space_group": "P-62m", "property": "optical response and colour of a metal", "method": {"name": "r²SCAN", "program": "dft", "known_error": "In our tests on 21 metals, its reflectance near 633 nm missed the measured one by 4 percentage points in the median, but by 19 to 28 in copper, TiN and AuAl₂, and in an earlier test by 38 in VN."}, "notes": ["The spectrum is that of independent particles, without local fields or spin–orbit coupling. The free electrons' damping isn't calculated, but taken as 0.1 eV. The transitions between bands are smeared by 0.1 eV, and their lifetimes, which would smooth peaks and dips, are left out.", "A reflectance is a flat surface's at normal incidence, and the colour is that of its mirror reflection in daylight. They and ε are means over polarisations. The film is free-standing and has that mean ε, and the sunlight is AM1.5G. The sphere is far smaller than the wavelength, and a value for a range is a mean over photon energy. The dip is the lowest clear local minimum from 390 to 750 nm, and its place is only rough.", "The lowest plasmon is taken as the first energy at which ε₁ rises through zero with an ε₂ under 2, or under 5 if that zero is sharp. The strongest peak of energy loss can lie far higher. Over 8 eV ε₁ often grazes zero, so the plasmon can be many eV wide, and another zero could have counted. Its energy hasn't been tested against measurement."], "values": {"unscreened_plasma_energy_of_free_electrons_eV": 1.19, "least_unscreened_plasma_energy_over_polarisations_eV": 1.07, "polarisation_of_plasmon_and_onset": "across c", "lowest_plasmon_eV": 15.79, "interband_onset_eV": null, "reflectance_percent": {"450 nm": 43, "550 nm": 45, "633 nm": 57, "650 nm": 58}, "permittivity_at_633_nm": {"ε1": -2.4, "ε2": 22}, "dip_in_reflectance": {"wavelength_nm": 430, "reflectance_percent": 38}, "interband_ε2": {"0.5 eV": 46, "0.75 eV": 35, "1 eV": 22, "1.25 eV": 25, "1.5 eV": 25, "2 eV": 21, "3 eV": 13, "5 eV": 8.9}, "plasmonic_quality_−ε1/ε2_at_633_nm": 0.11, "colour_CIELAB": {"L*": 75, "a*": 7, "b*": 6, "C*": 9}, "sunlight_absorbed_by_an_opaque_piece_percent": 49, "daylight_through_a_10_nm_film_percent": 31, "width_of_hyperbolic_range_eV": 0.0, "absorption_of_a_small_sphere_in_water_um2_per_um3": {"400 to 700 nm": 16, "700 to 1350 nm": 4.3}, "mean_interband_ε2_from_800_to_2500_nm": 29}, "structure": {"cell": {"a": 7.31, "c": 4.016}, "sites": [["Sc", "3f", 0.4089, 0, 0], ["Sc", "3g", 0.7536, 0, 0.5], ["Mo", "1a", 0, 0, 0], ["As", "2d", "1/3", "2/3", 0.5]], "relaxed_in": "r²SCAN", "starting_structure": "a guess, made by putting other elements into another crystal's structure, and relaxing or resizing it with learned potentials"}, "ground_state": {"method": "r²SCAN", "program": "dft", "energy_above_hull_meV_per_atom": 0, "magnetic_order": "none"}, "notes_on_the_results": {"notes": ["The free electrons' plasma energy is 1.19 eV (1.2 across c and 1.1 along c). The plasmon is given for light polarised across c, where the crystal conducts best. That polarisation's ε₁ first rises through zero at 2.28 eV, but with an ε₂ of 12 that is too damped to count as a plasmon. The lowest zero that is sharp, or has little loss, is the plasmon at 15.79 eV.", "For light polarised across c, the ε₂ of the transitions between bands is already over 1 at 0.3 eV, the lowest energy that is looked at, so no onset is given. A clear window, in which it stays under 1 just above the plasmon, is looked for only where the plasmon lies under 5 eV.", "At 633 nm, depending on the polarisation, it reflects 59% across c and 54% along c, a contrast of 5 points.", "Between 0.5 and 5 eV, a small sphere of it in water absorbs with its most prominent peak at 2.79 eV, where its cross-section for each volume is 23 μm² per μm³ and ε is 0.66 + 9.7i for the polarisation that absorbs most. By 5 eV that cross-section has risen further, to 63. The sphere's plasmon needs ε₁ near −3.5 and a small ε₂.", "From 4.20 eV to 4.44 eV, ε₁ is negative for one polarisation and positive for another, and that is the widest of several such stretches. But to count as hyperbolic it has to be larger in size than ε₂ in both, and no such range is 0.05 eV wide. Within that stretch it comes nearest at 4.28 eV, where ε is −1.5 + 12i across c and 1.3 + 11i along c."]}, "run_times": {"this_property": ["r²SCAN single point with independent-particle optics (9 atoms, 396 k-points, 89 empty bands, k·p interpolation between the k-points): 50 min on 4 vCPUs (AMD EPYC)."]}}